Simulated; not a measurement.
{"formula": "Ca2MnO4", "space_group": "I4_1/acd", "property": "barrier to an ion's migration", "of": {"ion": "O", "charge": -2, "mechanism": "vacancy", "path": "the easiest"}, "method": {"name": "HSE06 in a supercell, on paths from nudged elastic bands in the learned potential PET-OMat", "program": "The DFT code, with UPET 0.3.1 and ASE 3.30 for the paths", "known_error": "In our tests on 21 barriers of charged defects in insulators, nearly all of them vacancies, HSE06 missed the measured one by 0.16 eV on average and was too low in 17, where r²SCAN missed by 0.13 eV; none of those tests was on a magnet."}, "notes": ["The barrier is the least energy, above the lowest form of one isolated vacancy, at which the hops that were found join into an endless path. The energy to make the vacancy, its binding to other defects, and zero-point motion are left out.", "The potential's own figures come from structures that the learned potential PET-OMat relaxed and DFT didn't. The potential was trained on PBE, and has no notion of charge.", "HSE06 samples the supercell's whole zone with one special k-point.", "Within one search, any second potential only recalculates the energies, with no atom moved, and its figures aren't given here.", "An element's sites are numbered in the order in which the structure lists them.", "The search follows a limited number of forms and hops, and can miss a lower path.", "Fixed settings of the search for hops, unless a run says otherwise: BFGS relaxes the defect's forms to 0.015 eV/Å or for 150 steps, whichever comes first. Each hop is first relaxed halfway along, in up to 5 of the roomiest ways past the atoms in between. Only hops that may bear on a barrier, and a few more, get a band, by one of those ways. Another way gets one only if its middle lies below that band's top, so a lower way can be missed. A band starts with 5 to 9 images between its ends, and has springs of 1 eV/Å² and the improved tangent. FIRE moves it to 0.3 eV/Å or for 25 steps, and then, with its top image climbing and looser limits for the others, to 0.04 eV/Å or for 80 steps. A band that passes a resting place is split there. A top image that hasn't settled is then moved on its own, by BFGS. A hop is given up if its ends relax to other places, if over 0.12 eV/Å is left on its top image, or if an atom jumps over 2.2 Å between images. In a larger cell BFGS relaxes each form and saddle to 0.01 eV/Å or for 110 steps, with a saddle kept from moving along its unstable mode, or along its band if none is found. It counts as lost there if its fastest atom's distance to one of its 4 nearest neighbours changes by over 0.3 Å. Any band still running 120 minutes into the search is stopped, and so is any relaxation at 180 minutes.", "Fixed settings of the denser bands in PET-OMat: up to 12 hops that still have no saddle, and may decide the easiest path or the barrier that was asked for, get such bands from two starts, and keep the lower. Those have 7 to 35 images between their ends, whatever number the run has set, and springs of 5 eV/Å². FIRE moves them whole for up to 250 steps, and only then do their top images climb, by BFGS. They are given up 220 minutes into the search, and in this potential the search's other two limits on time are 180 minutes longer than usual.", "Fixed settings of DFT's correction of a hop: it takes up to 10 quasi-Newton steps, which start from the potential's force constants and move no atom over 0.2 Å. They end once the next is predicted to change the energy by under 0.02 eV, or 0.06 after the last that is allowed, and that change is added. A saddle whose first forces reach 0.15 eV/Å (rms) is also tested by a step off it, if any step is left. HSE06 takes its own such steps after the semilocal functional's, from that one's geometry and force constants wherever it has settled the cell.", "The remaining notes are on the crystal's structure and ground state.", "In our tests on oxides, the gap in r²SCAN with a U missed measured ones by 0.5 eV on average, and was about as often too wide as too narrow.", "r²SCAN+U can choose the wrong magnetic order, or give one to a crystal that really has none."], "values": {"barrier_eV": 0.87, "path_crosses_the_crystal": "along ⟨110⟩, or along a like direction in a separate row", "hops_calculated_in_DFT": [{"between": "O1 and O2", "length_Å": 2.69, "saddle_above_the_lowest_form_eV": 0.87}, {"between": "O1 and O2", "length_Å": 2.69, "saddle_above_the_lowest_form_eV": 0.88}, {"between": "O2 and O2", "length_Å": 2.63, "direction": "in the ab plane", "saddle_above_the_lowest_form_eV": 1.55}], "energy_above_the_lowest_form_eV": {"O1": 0.0, "O2": 0.24}, "neighbours_of_the_moving_ion": {"at_the_limiting_saddle": "1 Mn at 1.76 Å and 2 Ca at 2.21 to 2.30 Å", "nearest_other_atom_there": "O at 2.48 Å", "nearest_Mn_there_had_they_not_moved": "1.68 Å", "nearest_Mn_when_it_is_on_its_lattice_site": "2 at 1.86 Å"}, "by_the_learned_potential_alone": {"barrier_without_size_correction_eV": null, "energies_along_the_limiting_hop_without_size_correction_eV": [0.46, 0.56, 0.79, 1.07, 0.66, 0.15, 0.0], "limiting_hop_bows_by_Å": 0.5}}, "structure": {"origin_choice": 2, "cell": {"a": 5.169, "c": 24.134}, "sites": [["Ca", "16d", 0, 0.25, 0.0507], ["Mn", "8a", 0, 0.25, 0.375], ["O", "16d", 0, 0.25, 0.2945], ["O", "16f", 0.2053, 0.4553, 0.125]], "relaxed_in": "r²SCAN+U (U = 1.7 eV on Mn)", "starting_structure": "a calculated one from the Materials Project"}, "ground_state": {"method": "r²SCAN+U", "program": "dft", "energy_above_hull_meV_per_atom": 0, "magnetic_order": "antiferromagnetic"}, "notes_on_the_results": {"notes": ["The supercell has 112 atoms and repeats every 10.3 Å, with the crystal's lattice held. The vacancy is made by removing O²⁻, against a uniform background charge, so no polaron goes with it. The lattice is r²SCAN+U's, and HSE06's own could give another barrier. The potential has no notion of charge, so its own energies may be those of another charge.", "As the potential relaxes it in this supercell, without DFT, the vacancy is lowest at O2. It is 0.46 eV higher at O1.", "The potential's figures are counted from its own lowest form, which it puts 0.46 eV below the one that is lowest in HSE06.", "The barrier isn't corrected for the strain between the defect and its periodic copies, which is often worth 0.1 eV. The potential's correction, from a cell of 224 atoms (11.6 Å), wasn't applied, since the potential misses HSE06's energy for a form or saddle here by over 0.2 eV. With the larger cell's energies, the potential's own barrier would go from 1.07 to 0.94 eV. No elastic band was run there, and its forms and saddles were only relaxed again, so one of them may have turned into another.", "For comparison, r²SCAN+U by the DFT code puts the limiting saddle 0.94 eV above the same form of the vacancy, in the same supercell, where HSE06 has 0.87.", "The supercell's net moment is 0.0 μB with the vacancy at rest, and 0.0 at the saddle. Each was started from one pattern of spins, and other states of the spins or orbitals, which weren't searched, could shift the barrier.", "On the vacancy as r²SCAN+U had relaxed it, HSE06 found forces of 0.15 eV/Å (rms), and took 1 step, which moved atoms by up to 0.02 Å. On the saddle as r²SCAN+U had relaxed it, HSE06 found forces of 0.17 eV/Å (rms), and took 1 step, which moved atoms by up to 0.07 Å.", "Of 14 candidate hops, the potential has a finished band for 9. With no correction for the cell's size, it has the limiting hop's top at 1.07 eV. The lowest hops that this calculation left to the potential are one from O1 to O1, of 3.36 Å in the ac plane, with its top at 1.96 eV; one from O1 to O1, of 3.36 Å in the bc plane, at 2.02 eV; one from O1 to O1, of 3.66 Å along ⟨110⟩, at 2.19 eV. Those with no finished band include one from O1 to O2, of 4.36 Å, whose roughly relaxed middle lies at 3.02 eV.", "HSE06's barrier was sought only for the easiest path. In the semilocal functional, the easiest path takes 0.94 eV, and joining hops into one network in all three directions takes 1.54 eV, by a calculation that rests partly on structures which only the potential relaxed.", "The potential's own barrier has no value, since the vacancy's forms shift against each other by 0.20 eV between supercells of 112 and 224 atoms. Taken as they stand, its energies give 1.07 eV in this supercell. PET-OMat learned the oxides and fluorides of Mn with a Hubbard U. PET-OMat takes no spins as input, and learned mostly from parallel ones."]}, "run_times": {"this_property": ["PBEsol+U single point (28 atoms, 9 k-points, spin-polarised): 10 s on 4 vCPUs (Intel Xeon).", "HSE06 single point, 19 runs (spin-polarised): from 15 s (28 atoms, 9 k-points) to 5.9 min (111 atoms, 1 k-point, charged cell) on 16 vCPUs, summing to 58 min.", "r²SCAN+U single point (28 atoms, 9 k-points, spin-polarised): 13 s on 4 vCPUs (Intel Xeon).", "r²SCAN+U single point, 22 runs (111 atoms, 1 k-point, spin-polarised, charged cell): 21 to 45 s each on 16 vCPUs, summing to 11 min.", "The learned potential PET-OMat, relaxations and nudged elastic bands for a vacancy's hops, then single points of the smaller cell in MACE-MPA-0 (111 atoms, at least 9 paths, minima and saddles relaxed again with 223 atoms): 1.8 h on 16 vCPUs (AMD EPYC).", "The learned potential PET-OMat, finite-difference Hessian to precondition DFT's steps, 5 runs (111 atoms): 70 s to 2.7 min each on 4 vCPUs, summing to 10 min.", "Together these used 47 vCPU-hours."]}}